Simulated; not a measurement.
{"formula": "YSi2", "space_group": "P6/mmm", "property": "electric field gradients and quadrupole couplings", "method": {"name": "r²SCAN", "program": "dft", "known_error": "In our tests on 74 crystals, 83 quadrupole couplings of various elements lay typically 10% from the measured ones, and within 25% four times in five, though small ones can be far off."}, "notes": ["The gradients are for atoms at rest. Vzz is the tensor's principal value of largest size.", "The remaining notes are on the crystal's structure and ground state.", "A real form can lie above another if it is made at high pressure or temperature. DFT can also misrank two forms, as r²SCAN puts rutile above anatase, and hcp Co above bcc."], "caution": "Some of these results are doubtful; see the notes after them.", "values": {"sites": {"Y": {"Vzz_1e21_V_per_m2": -2.3, "asymmetry": 0.0}, "Si": {"Vzz_1e21_V_per_m2": -1.95, "asymmetry": 0.0, "Vzz_axis": "along c"}}}, "structure": {"cell": {"a": 4.066, "c": 4.002}, "sites": [["Y", "1a", 0, 0, 0], ["Si", "2d", "1/3", "2/3", 0.5]], "relaxed_in": "r²SCAN", "starting_structure": "a calculated one from the Materials Project"}, "ground_state": {"method": "r²SCAN", "program": "dft", "energy_above_hull_meV_per_atom": 96, "magnetic_order": "none"}, "notes_on_the_results": {"notes": ["By Löwdin's projections, Si's p orbital along the axis of Vzz holds 1.13 electrons, and the two across it 0.92 each on average. These counts move charge from anions to cations, so they compare only between sites with like neighbours, and to about 0.03 electron. They can explain a change of tens of percent in a gradient, but no smaller one.", "At Y, a coarser mesh of k-points may change the gradient by up to a quarter, or by 0.04 × 10²¹ V/m² where it is small.", "The remaining notes are on the crystal's structure and ground state.", "Another structure of this formula, one from the Materials Project in space group I4_1/amd, lies 17 meV per atom below the crystal."]}, "run_times": {"this_property": ["r²SCAN single point with electric field gradients (3 atoms, 28×28×28 k-mesh): 4 s on 16 vCPUs (AMD EPYC).", "r²SCAN single point with electric field gradients (3 atoms, 20×20×20 k-mesh): 10 s on 4 vCPUs (AMD EPYC).", "r²SCAN single point (3 atoms, 4,352 k-points): 7 s on 4 vCPUs (AMD EPYC).", "Together these used 2.2 vCPU-minutes."]}}